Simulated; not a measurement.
{"formula": "MnNiGe", "space_group": "P6_3/mmc", "property": "altermagnetism and spin splitting", "method": {"name": "r²SCAN", "program": "dft", "known_error": "Its classing of a given order agreed with a second analysis for all 137 antiferromagnets in our tests, so it is as sure as the calculated order and structure."}, "notes": ["The remaining notes are on the crystal's structure and ground state.", "A non-collinear magnetic order, of which none was calculated, may be lower.", "r²SCAN can give a metal moments that are too large, or that the real one lacks, and can choose the wrong order.", "r²SCAN's large moments on Mn made several metals' volumes over 5% too large in our tests."], "caution": "The crystal's structure or ground state is in some doubt; see the notes after the results.", "structure": {"cell": {"a": 4.066, "c": 5.476}, "sites": [["Mn", "2a", 0, 0, 0], ["Ni", "2c", "1/3", "2/3", 0.25], ["Ge", "2d", "1/3", "2/3", 0.75]], "relaxed_in": "r²SCAN", "starting_structure": "a calculated one from the Materials Project"}, "values": {"is_altermagnet": false, "largest_spin_moment_within_a_sphere_μB": 3.76, "best_other_order_less_best_altermagnet_meV_per_magnetic_atom": -104}, "ground_state": {"method": "r²SCAN", "program": "dft", "energy_above_hull_meV_per_atom": 39, "magnetic_order": "antiferromagnetic"}, "notes_on_the_results": {"notes": ["In the calculated order, spins are parallel out to 2.74 Å, and opposed in 2/3 of the Mn–Mn pairs at 4.07 Å and in 2/3 at 4.90 Å. The real crystal's pattern can be another.", "It isn't an altermagnet, since a translation takes one spin's atoms to the other's, which makes the two spins' bands the same at every k-point. Of the orders that were searched, the best altermagnet lies 104 meV per Mn higher. That compares the best order of each sort on the structure and k-points of the search's rougher runs, and so leaves out what each gains by relaxing.", "The remaining notes are on the crystal's structure and ground state.", "The crystal lies 39 meV per atom above another structure of this formula, one from our own calculations in space group P-62m.", "In its magnetic order, a distortion strains the crystal by up to 0.6% and shifts atoms by up to 0.02 Å, which is averaged out in the structure that is given."]}}